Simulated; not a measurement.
{"formula": "Si", "space_group": "Fd-3m", "property": "sound speeds, the Debye temperature, and rough estimates of the thermal conductivity", "method": {"name": "Christoffel's equation for sound, starting from the crystal as relaxed in MS2", "program": "VASP 6.6.1", "run_in": "MS2", "by_quantity": ["Debye temperature, longitudinal speed of sound, transverse speed of sound: MS2, from the elastic constants"], "in_general": "The elastic constants, from strained cells in the ground state's own method, give the speeds and the Debye temperature. Cahill's model gives the conductivity of a glass, and Slack's formula a rough one for the crystal, with no scattering calculated and the anharmonicity guessed from Poisson's ratio. In our test on 51 measured crystals, with r²SCAN's elastic constants, Slack's was typically off by a factor of 2.6, either way. The ground state's own program gives the stresses. Our own scripts fit the elastic constants to them, and apply the published formulas."}, "structure": {"origin_choice": 2, "cell": {"a": 5.434}, "sites": [["Si", "8a", 0.125, 0.125, 0.125]], "relaxed_in": "MS2", "starting_structure": "a measured one from the Crystallography Open Database"}, "values": {"longitudinal_sound_speed_of_a_polycrystal_in_km/s": 9.18, "shear_sound_speed_of_a_polycrystal_in_km/s": 5.53, "Debye_mean_of_the_sound_speeds_in_km/s": 6.09, "highest_sound_speed_in_any_direction_in_km/s": 9.61, "lowest_sound_speed_in_any_direction_in_km/s": 4.82, "acoustic_impedance_of_a_polycrystal_in_MRayl": 21.3, "Debye_temperature_from_the_elastic_constants_in_K": 667, "least_lattice_thermal_conductivity_at_300_K_by_Cahill's_model_in_W/(m_K)": 1.17, "lattice_thermal_conductivity_at_300_K_by_Slack's_formula_in_W/(m_K)": 86.4}, "notes_on_the_results": {"notes": ["Sound, from the elastic constants by VASP's MS2: in a polycrystal 9.18 km/s lengthwise and 5.53 in shear, from a bulk modulus of 101 GPa, a shear modulus of 71.2 GPa and a density of 2.33 g/cm³. Its acoustic impedance is 21.3 MRayl.", "The three waves' speeds in km/s are 8.63, 6.06 and 6.06 along a. Over all directions they range from 4.82 to 9.61.", "Debye temperature: 667 K, from a mean speed of 6.09 km/s, which is over the single crystal's directions and weights the slowest waves most.", "Cahill's model gives 1.17 W/(m K) at 300 K for the conductivity that its lattice would have as a glass, which is roughly the least that it could have.", "Slack's formula gives 86 W/(m K) at 300 K, for 2 atoms in the primitive cell and a Grüneisen parameter of 1.34, which is only guessed from Poisson's ratio, 0.21. No scattering of phonons was calculated."]}, "run_times": {"this_calculation": ["The learned potential PET-OMat, finite-difference Hessian to precondition DFT's relaxation, 2 runs (2 atoms): 7 to 9 s each on 4 vCPUs (AMD EPYC).", "VASP, MS2 relaxation in a fixed cell for the elastic constants, 2 runs (2 atoms, 432 k-points, 3 steps): 23 to 29 s each on 4 vCPUs (Intel Xeon).", "Together these used 4.5 vCPU-minutes."]}}